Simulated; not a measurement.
{"formula": "Cu3O2Cl2", "space_group": "P-1", "property": "refractive index and optical absorption", "method": {"name": "r²SCAN+rVV10 by independent particles, moved to HSE06's gap, without excitons, local fields, phonons or spin–orbit coupling", "program": "dft", "known_error": "We have no test on magnets, and in our tests on 54 other crystals with direct gaps over 1.2 eV, it missed the refractive index measured below the gap by 3% on average."}, "notes": ["The onsets share the error of HSE06's gap. In our tests on nine magnetic oxides of copper, HSE06's gap was always wider than the measured one, by 1.4 eV on average.", "The remaining notes are on the crystal's structure and ground state.", "Without a U, the gap in r²SCAN+rVV10 of a compound with moments on an open d shell can be several times too narrow.", "r²SCAN+rVV10 can choose the wrong magnetic order, or give one to a crystal that really has none."], "caution": "Some of these results are doubtful; see the notes after them.", "values": {"refractive_index_at_long_wavelengths": 2.27, "electronic_permittivity": 5.17, "refractive_index_at_589_nm": 2.46, "refractive_index_at_589_nm_by_polarisation": {"at 50° from c": 2.19, "at 21° from b": 2.53, "at 10° from a": 2.64}, "birefringence_at_long_wavelengths": 0.336, "birefringence_at_589_nm": 0.452, "abbe_number": 7.3, "onset_of_direct_absorption_at_1_per_μm_eV": 2.91, "onset_above_band_gap_eV": 0.26, "onset_of_direct_absorption_at_10_per_μm_eV": 3.21, "direct_absorption_at_589_nm_per_μm": 0, "efficiency_of_an_ideal_solar_cell_0.5_μm_thick_by_direct_absorption_percent": 5.2}, "structure": {"cell": {"a": 3.781, "b": 5.675, "c": 5.861, "alpha": 109.96, "beta": 104.73, "gamma": 107.85}, "sites": [["Cu", "1a", 0, 0, 0], ["Cu", "2i", 0.2117, 0.5496, 0.8401], ["O", "2i", 0.228, 0.3839, 0.0801], ["Cl", "2i", 0.2338, 0.8559, 0.6554]], "relaxed_in": "r²SCAN+rVV10", "starting_structure": "a calculated one from the Alexandria database"}, "ground_state": {"method": "r²SCAN+rVV10", "program": "dft", "energy_above_hull_meV_per_atom": 60, "magnetic_order": "antiferromagnetic"}, "notes_on_the_results": {"notes": ["Every transition is moved up by 2.11 eV, which makes the least direct gap 2.88 eV, as in HSE06. The band gap in HSE06 is 2.65 eV, and without phonons nothing is absorbed between the two.", "The transition across r²SCAN+rVV10's least direct gap is forbidden or nearly so: its Kane energy 2|p|²/m is under 0.01 eV. No transition at that point up to 3.0 eV higher has a mean Kane energy of 1 eV.", "Some polarisation reaches 1 per μm at 2.88 eV, and at 2.99 eV all of them do, a spread of 0.11 eV. The first polarisation lies at 36° from a and the last nearly perpendicular to the ab plane, 76° apart.", "Up to 10 eV, the mean ε₂, smoothed by 0.1 eV, has peaks of 8.4 at 3.6 eV, 4.5 at 4.8 eV and 1.8 at 6.5 eV.", "Sunlight (AM1.5G) offers 4.5 mA/cm² above the band gap of 2.65 eV, of which a film 500 nm thick on a mirror, with no reflection at its front, absorbs 2.4 by direct transitions. With only the radiative loss of a perfect absorber with that gap, a film's efficiency would be 5.2%. That is as uncertain as the absorption near the edge.", "The shift exceeds the gap that it corrects, so the strength of the absorption near the edge is uncertain. Where that absorption is strong, the index is uncertain too, even at long wavelengths. In a magnet one shift for all transitions is crude, and those within an ion's own shell, which colour many such crystals, are missing."]}, "run_times": {"this_property": ["HSE06 single point with band energies (14 atoms, 36 k-points, bands at 10 k-points, spin-polarised): 49 s on 16 vCPUs (Intel Xeon).", "r²SCAN+rVV10 single point with independent-particle optics (14 atoms, 240 k-points, 127 bands, k·p interpolation between the k-points, spin-polarised): 73 s on 16 vCPUs (Intel Xeon).", "r²SCAN+rVV10 single point with independent-particle optics (14 atoms, 240 k-points, 1 k-point for the optics, 19 empty bands, spin-polarised): 41 s on 16 vCPUs (Intel Xeon).", "Together these used 43 vCPU-minutes."]}}